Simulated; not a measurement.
{"formula": "Sr2Pb2DyCu3O8", "space_group": "P4/mmm", "property": "magnetic ground state among collinear orders", "method": {"name": "r²SCAN+U (U = 3 eV on Cu)", "program": "our DFT code", "known_error": "It can choose the wrong order, or give one to a crystal that really has none, and on three antiferromagnets of divalent Cu in our tests, r²SCAN with a U made the strongest coupling 1.3 to 1.9 times the measured one. Its competing phases and elements may have used one too. Put on one zero, their energies agreed within 0.13 meV per atom in nine of ten, but about one magnetic run in fifty ended in another state."}, "notes": ["The moments are spins alone, and a site's is that within a sphere whose radius is about 0.4 of its atom's shortest bond.", "A label such as Cu2 counts that element's sites, in the structure's order.", "The values with spin–orbit coupling rest on a further run, with no atom moved and the spins started along c. All the others leave it out. That run, and the one without it on the same k-points, are VASP's in r²SCAN+U, since our DFT code can't add it with our PAW files that hold 4f electrons in the core. VASP's hold them there too.", "Dy is calculated as trivalent, with its 4f electrons held in the core, so their moment and levels are left out. Its PAW file is pslibrary's, regenerated with an added f projector that was set by agreement with VASP.", "VASP's runs for spin–orbit coupling didn't start from the ground state's filling of the orbitals, and with a U they may have ended in others.", "In our tests on ten oxides and oxychlorides of divalent Cu, the gap in r²SCAN with a U missed measured ones by 0.4 eV on average, and was from 1.0 too narrow to 0.4 too wide.", "The ground state's values with spin–orbit coupling are our DFT code's without it, plus the changes that VASP finds in r²SCAN+U, since our DFT code can't add it with our PAW files that hold 4f electrons in the core.", "Where Cu is beyond divalent, the gap and the moments can be false: r²SCAN with a U gave both to LaCuO₃, whose films are paramagnetic metals (Wang et al., arXiv:2504.07369, 2025)."], "caution": "Some of these results are doubtful; see the notes after them.", "values": {"magnetic_order_without_4f_moments": "antiferromagnetic", "kind_of_order_is_decided_in_this_method": true, "net_moment_without_4f_moments_μB_per_formula_unit": 0.0, "site_moments_without_4f_moments_μB": {"Cu2": [0.59, -0.59]}, "with_spin_orbit": {"sizes_of_spin_moments_without_4f_moments_μB": {"Cu": {"from": 0.0, "to": 0.64}}}, "without_it_on_the_same_k_points": {"sizes_of_spin_moments_without_4f_moments_μB": {"Cu": {"from": 0.0, "to": 0.64}}}, "list_of_orders": [{"order": "the ground state's order (spins opposed in all of the Cu2–Cu2 pairs at 3.35 Å, all at 3.81 Å and all at 12.46 Å)", "energy_meV_per_magnetic_atom": -173}, {"order": "spins opposed in none of the Cu2–Cu2 pairs at 3.35 Å, all at 3.81 Å and all at 12.46 Å", "energy_meV_per_magnetic_atom": -169}, {"order": "spins opposed in none of the Cu2–Cu2 pairs at 3.35 Å, all at 3.81 Å and none at 12.46 Å", "energy_meV_per_magnetic_atom": -169}, {"order": "spins opposed in all of the Cu2–Cu2 pairs at 3.35 Å, half at 3.81 Å and all at 12.46 Å", "energy_meV_per_magnetic_atom": -90}, {"order": "parallel spins", "energy_meV_per_magnetic_atom": 0}]}, "structure": {"cell": {"a": 3.806, "c": 15.803}, "sites": [["Sr", "2g", 0, 0, 0.2194], ["Pb", "2h", 0.5, 0.5, 0.3861], ["Dy", "1a", 0, 0, 0], ["Cu", "1b", 0, 0, 0.5], ["Cu", "2h", 0.5, 0.5, 0.1042], ["O", "2g", 0, 0, 0.3821], ["O", "2h", 0.5, 0.5, 0.2502], ["O", "4i", 0, 0.5, 0.0912]], "relaxed_in": "r²SCAN+U (U = 3 eV on Cu)", "starting_structure": "a calculated one from the Materials Project"}, "ground_state": {"method": "r²SCAN+U", "program": "our DFT code", "energy_above_hull_meV_per_atom": 13}, "notes_on_the_results": {"notes": ["By their coarse meshes of k-points, the list's energies can be several meV off.", "Spins are opposed in all of the Cu2–Cu2 pairs at 3.29 Å and in all at 3.81 Å. The spins form (112) layers 1.1 to 1.5 Å apart, two up and two down. The pairs that O bridges at over 140° are Cu–O–Cu at 3.81 Å (168°), all opposed.", "This is the lowest state found from 13 collinear starts. The list's distances and energies, per magnetic atom, are from rougher runs with fewer k-points, on the structure relaxed from parallel spins. With the two compared states relaxed and with the full k-points, this state lies 179 meV per magnetic atom below parallel spins. The list leaves out further states, from −87 up. In the list, the state at 0 is a metal. The atoms that count as magnetic here are 2/3 of the Cu.", "The electrons with a U may settle in several states, and this is the lowest that a search found in this cell."]}}